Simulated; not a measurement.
{"property": "core-level binding energies and their shifts (XPS)", "surface": "bare monoclinic HfO₂(-111)", "species": "SiCl4 (silicon tetrachloride), after a reaction on the surface. It is split into Cl3Si (bonded to the surface's Hf and O) and Cl (bonded to the surface's Hf). Within the adsorbate 1 Si–Cl bond opened.", "structure_from": "r²SCAN+rVV10 in our DFT code relaxed it, after a search with a learned potential. That search was for the whole adsorbate and met this product on the way, so other products may lie lower, and the barrier to it wasn't calculated. In that functional it lies at -2.96 eV from the clean slab and the free adsorbate.", "series": ["Core levels of the products of the adsorption of the chlorosilanes on bare monoclinic HfO₂(-111), changing the number of Cl", "Core levels of the products of the adsorption of the methylchlorosilanes on bare monoclinic HfO₂(-111), changing the number of Cl", "Core levels of the products of the adsorption of the compounds SiX4 on bare monoclinic HfO₂(-111), changing the ligands", "Core levels of the products of the adsorption of the compounds MCl4 on bare monoclinic HfO₂(-111), changing the central atom M", "Core levels of the products of the adsorption of SiCl4 on bare oxides, changing the oxide", "Core levels of the products of the adsorption of SiCl4 on bare HfO₂, changing its form and face", "Core levels of the products of the adsorption of SiCl4 on monoclinic HfO₂(-111), changing how the surface is ended"], "slab": "The slab was cut from the bulk crystal, with 3 trilayers, of which the lowest is held. Its back is bare and relaxed. Here its cell has 72 O, 36 Hf, Si and 4 Cl in all, on 1.31 nm², which makes 0.76 of the added species per nm².", "definition": "A binding energy is the energy that takes one electron out of that atom's core shell, with the other electrons relaxed and the nuclei held, as in the main line of an X-ray photoelectron spectrum (XPS). It counts from the clean face's vacuum level, with the substrate's own lines held where they are on the clean face, as spectra are aligned in practice. A measured spectrum counts from the sample's Fermi level, and so lies several eV lower, so it's the distances between the lines here, the substrate's included, that compare with one. A shift is this line less the other, so that a positive one is a higher binding energy. Its initial-state part is the change in the depth of the shell's Kohn–Sham level without a hole, and its final-state part is the rest, which is negative where the hole is better screened. Satellites, multiplets and vibrations are left out.", "method": "Plane-wave PAW DFT in VASP 6.6.1, in r²SCAN, HSE06 and PBEsol, all on that one structure, with a cutoff of 450 eV, real-space projectors, Gaussian smearing of 0.05 eV, the Γ point, and the Coulomb kernel cut off across the vacuum. The PAW files are O, Hf_sv_GW, Si_GW and Cl_GW. Each energy is the difference of two self-consistent total energies, with and without the hole (ΔSCF). The hole is spherical and has no spin, and the rest of the core is frozen. The runs have no spin. The electron leaves the slab. Our own classical correction turns the thin slab, with a hole in every cell, into a thick solid with one hole. It treats the hole as a charge in a layered dielectric (after Komsa and Pasquarello, Phys. Rev. Lett. 110, 095505, 2013), whose permittivity is the slab's own answer to a field in r²SCAN. With a hole the bands' fillings are held, with few or no empty bands, so VASP's warnings of too few bands and of their order are expected. The energy is minimised until a step gains under 3 meV, or for at most 16 steps (twice, if those still gain over 30), in PBEsol from the ground state's orbitals, and then in each other functional from the last one's. That aims at the state which grows out of the ground state, though where the hole pulls an empty level down, electrons can drift into it. Charges are Bader's, from critic2, and count the hole's own. They're only a rough guide to a shift, since a hole makes its atom's basin swell, and the border between two atoms of one element moves easily. So a species' gain of Bader electrons overstates what the hole draws from the slab, most of all where its atom is bonded to the surface. A bond here is a distance within about 0.4 Å of the sum of two covalent radii.", "scale": "The calculation gives only differences, so each functional is made to match one measured line of each element, which no shift depends on: Si 2p3/2 at 107.1 eV in SiH4 gas (our estimate from the 107.3 eV that Ozaki et al., 2016 give for Si 2p, which we take for the doublet's centre); Cl 2p3/2 at 207.39 eV in HCl gas (as given by Beach, 1985); Hf 4f7/2 at 14.2 eV from the Fermi level in hafnium (as given by the X-Ray Data Booklet), with HSE06 made to match r²SCAN on HfCl4 gas instead; O 1s at 539.9 eV in H2O gas (as given by Ozaki et al., 2016). ", "known_errors": "Our lab check was on OH, water and small molecules on oxides, half of them on TiO₂. r²SCAN missed 14 measured shifts between two lines of one element in one sample by 0.30 eV on average, or 11% of their mean size (HSE06 by 0.31 eV and PBEsol by 0.29 eV), and by 1.1 at most, and had the right sign in 14 of the 14 of 0.2 eV or more. It missed 4 distances between lines of unlike elements by 0.34 eV on average, or 0.16% (HSE06 by 0.26 eV and PBEsol by 0.53 eV), and by 0.5 at most. That met our own marks. It had no case like this one, with such a species on this sort of substrate, so these values' errors may be larger. A transition metal's own line in a compound is less sure: r²SCAN missed 6 measured shifts of Ti, Cr, Fe and Co between gases by 0.45 eV on average, or 18% (HSE06 by 0.30 eV). The scale of Hf is set in a metallic crystal, and carries over to other materials less well. On such scales r²SCAN's binding energies of gases were off from measurements by -0.1 to +0.1 eV for Sn, -1.2 to -0.3 eV for Ti, -1.1 to -0.3 eV for Cr, +0.3 to +0.4 eV for Fe and +0.2 to +0.9 eV for Co (at most 0.3%), and no other element was tested. A distance between such a line and another element's has that error too, and shifts between like compounds should be surer. On the molecules by which we chose the PAW files, r²SCAN's shifts differed on average from those of all-electron PySCF, whose whole core relaxes, by 0.18 eV for Si (7%; 6 molecules; 0.11 eV in the final-state part alone), 0.09 eV for Cl (3%; 7 molecules; 0.03 eV in the final-state part alone), 0.04 eV for Hf (2%; 3 molecules; 0.25 eV in the final-state part alone) and 0.03 eV for O (2%; 8 molecules; 0.05 eV in the final-state part alone). In tests on a few insulators and semiconductors, a line moved by 0.03 eV on average and 0.16 at most with the holes twice as far apart, at the same coverage (21 holes, in PBEsol); by 0.03 eV on average and 0.10 at most with a thicker slab (9 holes, in PBEsol); by 0.01 eV on average and 0.08 at most with a finer k-mesh (15 holes, in PBEsol); by 0.03 eV on average and 0.13 at most with a cutoff of 600 eV and exact projectors (9 holes, in r²SCAN). Between our thin slabs of one compound, the distance of the substrate's own lines from each other varies by up to about 0.4 eV (0.7 in SrTiO₃). No shift of a surface species from a free molecule was checked against measurements, and such a one also has the error of the face's vacuum level. The lines are for this coverage, and include the field of the species in the other cells. In three PBEsol tests outside metals, a quarter of the coverage moved a line by 0.14 to 0.37 eV, or 14 to 27% of the species' change to the vacuum level. A line also depends on its structure: bonds 0.02 Å shorter moved one molecule's Hf 4f by 0.22 eV.", "substrate": {"about": "Its own lines are of a hole on one atom near the clean slab's middle, which is only 4 Å under its outermost atoms, moved by their initial-state shifts to the mean of that element's atoms there.", "binding_energy_eV": {"Hf 4f7/2": {"r²SCAN": 21.57, "HSE06": 21.54, "PBEsol": 21.24}, "O 1s": {"r²SCAN": 535.48, "HSE06": 535.48, "PBEsol": 535.65}}, "standard_deviation_of_those_atoms'_levels_in_r²SCAN_eV": {"Hf": 0.1, "O": 0.33}, "electronic_permittivity_in_the_slab's_middle_in_r²SCAN": 4.5, "change_of_the_vacuum_level_from_the_clean_face's_in_r²SCAN_eV": 0.0}, "lines": [{"line": "Si 2p3/2", "atom": "Si1", "which_is": "Si in Cl3Si, bonded to 3 Cl, and to O of the surface", "atoms_like_it_with_itself": 1, "bond_lengths_ang": {"Cl": [2.01, 2.06, 2.08], "surface O": [1.59]}, "height_over_the_clean_face's_outermost_heavy_atom_ang": 1.6, "binding_energy_eV": {"r²SCAN": 109.03, "HSE06": 109.13, "PBEsol": 108.78}, "shifts": [{"from": "free SiCl4's Si bonded to 4 Cl", "eV": {"r²SCAN": -1.17, "HSE06": -1.15, "PBEsol": -1.2}, "initial-state_part_in_r²SCAN_eV": -0.12, "final-state_part_in_r²SCAN_eV": -1.05}], "in_r²SCAN": {"bader_charge_without_and_with_the_hole_e": [2.98, 2.62], "species'_gain_of_bader_electrons_with_the_hole": 0.32, "correction_for_the_hole's_images_already_included_eV": 2.65}}, {"line": "Cl 2p3/2", "atom": "Cl2", "which_is": "Cl, bonded to 2 Hf of the surface", "atoms_like_it_with_itself": 1, "bond_lengths_ang": {"surface Hf": [2.6, 2.91]}, "height_over_the_clean_face's_outermost_heavy_atom_ang": 0.9, "binding_energy_eV": {"r²SCAN": 203.48, "HSE06": 203.48, "PBEsol": 203.54}, "shifts": [{"from": "free SiCl4's Cl bonded to Si", "eV": {"r²SCAN": -3.23, "HSE06": -3.24, "PBEsol": -3.15}, "initial-state_part_in_r²SCAN_eV": -1.53, "final-state_part_in_r²SCAN_eV": -1.7}], "in_r²SCAN": {"bader_charge_without_and_with_the_hole_e": [-0.72, 0.01], "species'_gain_of_bader_electrons_with_the_hole": 0.23, "correction_for_the_hole's_images_already_included_eV": 2.44}}, {"line": "Cl 2p3/2", "atom": "Cl3", "which_is": "Cl in Cl3Si, bonded to Si, and to Hf of the surface", "atoms_like_it_with_itself": 2, "bond_lengths_ang": {"Si": [2.06], "surface Hf": [3.07]}, "height_over_the_clean_face's_outermost_heavy_atom_ang": 1.8, "binding_energy_eV": {"r²SCAN": 205.78, "HSE06": 205.8, "PBEsol": 205.72}, "shifts": [{"from": "free SiCl4's Cl bonded to Si", "eV": {"r²SCAN": -0.93, "HSE06": -0.92, "PBEsol": -0.97}, "initial-state_part_in_r²SCAN_eV": 0.37, "final-state_part_in_r²SCAN_eV": -1.3}], "in_r²SCAN": {"bader_charge_without_and_with_the_hole_e": [-0.73, 0.01], "species'_gain_of_bader_electrons_with_the_hole": 0.17, "range_of_the_like_atoms'_initial-state_shifts_from_this_one_eV": [0.0, 0.05], "correction_for_the_hole's_images_already_included_eV": 2.63}}, {"line": "Cl 2p3/2", "atom": "Cl4", "which_is": "Cl in Cl3Si, bonded to Si", "atoms_like_it_with_itself": 1, "bond_lengths_ang": {"Si": [2.01]}, "height_over_the_clean_face's_outermost_heavy_atom_ang": 3.0, "binding_energy_eV": {"r²SCAN": 205.85, "HSE06": 205.87, "PBEsol": 205.8}, "shifts": [{"from": "free SiCl4's Cl bonded to Si", "eV": {"r²SCAN": -0.87, "HSE06": -0.85, "PBEsol": -0.9}, "initial-state_part_in_r²SCAN_eV": 0.14, "final-state_part_in_r²SCAN_eV": -1.01}], "in_r²SCAN": {"bader_charge_without_and_with_the_hole_e": [-0.72, 0.05], "species'_gain_of_bader_electrons_with_the_hole": 0.17, "correction_for_the_hole's_images_already_included_eV": 2.79}}, {"line": "Hf 4f7/2", "atom": "Hf5", "which_is": "surface Hf bonded to 6 O, and to Cl of the species", "atoms_like_it_with_itself": 4, "bond_lengths_ang": {"O": [2.05, 2.13, 2.14, 2.17, 2.19, 2.2], "species Cl": [2.6]}, "height_over_the_clean_face's_outermost_heavy_atom_ang": -1.3, "binding_energy_eV": {"r²SCAN": 21.69, "HSE06": 21.67, "PBEsol": 21.35}, "shifts": [{"from": "the substrate's own line", "eV": {"r²SCAN": 0.13, "HSE06": 0.13, "PBEsol": 0.11}, "initial-state_part_in_r²SCAN_eV": 0.1, "final-state_part_in_r²SCAN_eV": 0.03}], "in_r²SCAN": {"bader_charge_without_and_with_the_hole_e": [2.63, 2.74], "range_of_the_like_atoms'_initial-state_shifts_from_this_one_eV": [-0.26, 0.21], "correction_for_the_hole's_images_already_included_eV": 2.25}}, {"line": "O 1s", "atom": "O6", "which_is": "surface O bonded to 2 Hf, and to Si of the species", "atoms_like_it_with_itself": 1, "bond_lengths_ang": {"Hf": [2.19, 2.27], "species Si": [1.59]}, "height_over_the_clean_face's_outermost_heavy_atom_ang": 0.1, "binding_energy_eV": {"r²SCAN": 537.04, "HSE06": 537.03, "PBEsol": 537.08}, "shifts": [{"from": "the substrate's own line", "eV": {"r²SCAN": 1.55, "HSE06": 1.54, "PBEsol": 1.43}, "initial-state_part_in_r²SCAN_eV": 0.82, "final-state_part_in_r²SCAN_eV": 0.73}], "in_r²SCAN": {"bader_charge_without_and_with_the_hole_e": [-1.51, -0.88], "correction_for_the_hole's_images_already_included_eV": 2.47}}], "agreement_of_the_functionals": {"shifts_whose_sign_they_agree_on": 6, "shifts_whose_sign_they_disagree_on": 0, "their_mean_span": "0.06 eV, or 5% of the shifts' mean size"}, "clean_face's_top_atoms'_binding_energies_in_r²SCAN_eV": ["O bonded to 2 Hf, 0.0 Å deep: 534.35", "Hf bonded to 6 O, 1.4 Å deep: 21.67", "O bonded to 3 Hf, 0.5 Å deep: 535.17", "Hf bonded to 7 O, 1.4 Å deep: 21.33", "O bonded to 4 Hf, 2.2 Å deep: 535.37", "O bonded to 3 Hf, 1.0 Å deep: 535.04", "O bonded to 3 Hf, 2.5 Å deep: 535.28"], "structure": {"about": "In Å, with z along the outward normal. The atoms with lines are numbered, and the rest of the species and the slab's nearest atoms follow.", "cell_ang": [[11.87, 0.0, 0.0], [-4.945, 11.033, 0.0], [0.0, 0.0, 22.0]], "atoms": ["Si1 0.00 0.00 0.00", "Cl2 2.22 -2.53 -0.68", "Cl3 -0.94 -1.83 0.16", "Cl4 1.39 0.17 1.44", "Hf5 1.53 -3.64 -2.93", "O6 0.48 0.41 -1.46", "Cl -1.47 1.43 0.36", "O -0.41 -4.16 -2.51", "O 1.86 -5.65 -3.53", "O 2.73 -2.07 -3.75", "O 3.56 -4.19 -2.43", "Hf 1.66 -0.30 -3.17", "O 0.31 -1.82 -3.01", "O 1.10 -3.74 -5.08", "Hf -1.17 1.54 -2.55", "O -0.08 0.77 -4.03", "O 0.27 3.07 -2.46", "Hf 4.54 -2.21 -2.41", "O -2.24 -0.33 -2.20", "O 3.43 -0.23 -2.11", "Hf -1.65 -2.43 -2.76", "O 2.56 1.68 -3.56", "O 2.74 -7.66 -2.09", "Hf 2.23 -5.57 -5.60", "Hf 2.40 -2.17 -5.88", "O 3.52 -4.00 -5.80", "Hf 3.98 -6.14 -2.79"]}, "run_times": ["the ground state of a slab in VASP, in PBEsol and then r²SCAN and then HSE06, with its answer to a field (113 atoms): 2,038 s on 16 vCPUs (AMD EPYC).", "a core hole of a slab in VASP, in PBEsol and then r²SCAN and then HSE06, 6 runs (113 atoms): 1,288 to 2,384 s each on 16 vCPUs (AMD EPYC, Intel Xeon)."]}